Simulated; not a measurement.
{"formula": "Ba5B4O10F2", "space_group": "C2/c", "property": "band gap", "method": {"name": "HSE06, without phonons or spin–orbit coupling, but for the values that name the coupling", "program": "dft"}, "notes": ["Coordinates of k are in the reciprocal axes of the conventional cell."], "structure": {"cell": {"a": 20.719, "b": 7.129, "c": 8.594, "beta": 95.05}, "sites": [["Ba", "4e", 0, 0.0537, 0.25], ["Ba", "8f", 0.0851, 0.3838, 0.607], ["Ba", "8f", 0.1998, 0.1127, 0.3065], ["B", "8f", 0.0943, 0.1828, 0.994], ["B", "8f", 0.1882, 0.3685, 0.9155], ["O", "8f", 0.0417, 0.2681, 0.9186], ["O", "8f", 0.0958, -0.0008, 0.54], ["O", "8f", 0.1503, 0.2983, 0.0346], ["O", "8f", 0.187, 0.2637, 0.7833], ["O", "8f", 0.2204, 0.469, 0.4414], ["F", "8f", 0.0805, 0.3235, 0.3033]], "relaxed_in": "r²SCAN", "starting_structure": "a measured one from the Crystallography Open Database"}, "values": {"band_gap_eV": 6.34, "gap_type": "indirect, but nearly direct", "valence_top_at": "zone-boundary point k = (1, 0, 0)", "conduction_bottom_at": "Γ", "least_direct_gap_eV": 6.36, "least_direct_gap_at": "Γ", "band_gap_with_spin_orbit_eV": 6.34}, "ground_state": {"method": "r²SCAN", "program": "dft", "energy_above_hull_meV_per_atom": 0, "band_gap_eV": 5.29, "magnetic_order": "none"}, "notes_on_the_results": {"notes": ["Spin–orbit coupling doesn't change the gap in r²SCAN on this structure, and so is taken not to change HSE06's."], "on_the_method": {"known_error": "In our tests on 19 crystals other than halides to which it gave over 6 eV, HSE06 missed the measured gap, mostly an edge of absorption, by 0.65 eV on average, and was usually too narrow."}}, "run_times": {"this_property": ["HSE06 single point with band energies (42 atoms, 15 k-points, bands at 1 k-point): 37 s on 16 vCPUs (AMD EPYC).", "r²SCAN+SOC single point with band energies (42 atoms, 16 k-points, with a search for the band edges over many further k-points): 60 s on 16 vCPUs (AMD EPYC).", "Together these used 26 vCPU-minutes.", "Of these, the runs added for a study of the band edges with spin–orbit coupling (methods run: r²SCAN+SOC) used 16 vCPU-minutes.", "A calculation may also rest on runs that weren't added for it."]}}